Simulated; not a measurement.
{"formula": "Lu2CuB4O10", "space_group": "P2_1/c", "property": "refractive index and optical absorption", "method": {"name": "r²SCAN by independent particles, moved to HSE06's gap, without excitons, local fields, phonons or spin–orbit coupling", "program": "dft", "known_error": "We have no test on magnets, and in our tests on 54 other crystals with direct gaps over 1.2 eV, it missed the refractive index measured below the gap by 3% on average."}, "notes": ["r²SCAN puts lutetium's filled 4f level too high, so it may form the valence top here or mix into it, where a real crystal's doesn't.", "The onsets share the error of HSE06's gap. In our tests on nine magnetic oxides of copper, HSE06's gap was always wider than the measured one, by 1.4 eV on average.", "Coordinates of k are in the reciprocal axes of the conventional cell.", "The remaining notes are on the crystal's structure and ground state.", "r²SCAN can choose the wrong magnetic order, or give one to a crystal that really has none."], "caution": "Some of these results are doubtful; see the notes after them.", "values": {"refractive_index_at_long_wavelengths": 1.82, "electronic_permittivity": 3.3, "refractive_index_at_589_nm": 1.83, "refractive_index_at_589_nm_by_polarisation": {"along b": 1.8, "at 16° from a": 1.84, "at 16° from c": 1.86}, "birefringence_at_long_wavelengths": 0.054, "birefringence_at_589_nm": 0.06, "abbe_number": 62, "onset_of_direct_absorption_at_1_per_μm_eV": 4.0, "onset_above_band_gap_eV": 0.13, "onset_of_direct_absorption_at_10_per_μm_eV": 5.01, "direct_absorption_at_589_nm_per_μm": 0, "efficiency_of_an_ideal_solar_cell_0.5_μm_thick_by_direct_absorption_percent": 0.0}, "structure": {"cell": {"a": 4.525, "b": 7.176, "c": 9.25, "beta": 89.8}, "sites": [["Lu", "4e", 0.0023, 0.1029, 0.3352], ["Cu", "2a", 0, 0, 0], ["B", "4e", 0.4632, 0.7307, 0.9201], ["B", "4e", 0.4695, 0.0974, 0.8368], ["O", "4e", 0.214, 0.5898, 0.6663], ["O", "4e", 0.2312, 0.6088, 0.9597], ["O", "4e", 0.3215, 0.5897, 0.3612], ["O", "4e", 0.3374, 0.164, 0.6984], ["O", "4e", 0.3537, 0.2214, 0.9519]], "relaxed_in": "r²SCAN", "starting_structure": "a measured one from the Crystallography Open Database"}, "ground_state": {"method": "r²SCAN", "program": "dft", "energy_above_hull_meV_per_atom": 0, "magnetic_order": "ferromagnetic", "kind_of_order_is_decided_in_this_method": false}, "notes_on_the_results": {"notes": ["Every transition is moved up by 2.57 eV, which makes the least direct gap 3.97 eV, as in HSE06. The band gap in HSE06 is 3.88 eV, and without phonons nothing is absorbed between the two.", "The transition across r²SCAN's least direct gap, at the zone-boundary point k = (0.5, 0, 0), is forbidden or nearly so: its Kane energy 2|p|²/m is under 0.01 eV. No transition at that point up to 3.0 eV higher has a mean Kane energy of 1 eV.", "The polarisations' onsets lie close together: their spread, from where one reaches 1 per μm to where all do, is 0.03 eV.", "Up to 11 eV, the mean ε₂, smoothed, has peaks of 0.62 at 5.3 eV, 0.87 at 6.1 eV and 0.83 at 6.9 eV.", "The shift exceeds the gap that it corrects, so the strength of the absorption near the edge is uncertain. Where that absorption is strong, the index is uncertain too, even at long wavelengths. In a magnet one shift for all transitions is crude, and those within an ion's own shell, which colour many such crystals, are missing.", "The remaining notes are on the crystal's structure and ground state.", "The magnetic order is undecided, since the lowest states are too close to rank with confidence.", "Without a U, the gap in r²SCAN of a compound with moments on an open d shell can be several times too narrow."]}, "run_times": {"this_property": ["HSE06 single point with band energies (34 atoms, 30 k-points, bands at 7 k-points, spin-polarised): 1.9 min on 16 vCPUs (AMD EPYC).", "r²SCAN single point with independent-particle optics, 2 runs (34 atoms, 120 k-points, spin-polarised): 1.7 min (1 k-point for the optics, 61 empty bands) and 25 min (97 empty bands) on 16 vCPUs (AMD EPYC).", "Together these used 7.6 vCPU-hours."]}}